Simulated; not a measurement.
{"film": "CuAl", "face": "η₂-CuAl(001)", "precursor": "Cu(P(CH3)3)Cp", "co_reactants": ["Al(C2H5)3"], "abbreviations": {"CpH": "cyclopentadiene, C5H6", "Cp": "cyclopentadienyl, C5H5"}, "about": "A calculated cycle of thermal atomic layer deposition (ALD), in growth on one face of the film itself, so it says nothing of nucleation on another material. Its values are calculated, and use a measurement only where they say so. The precursor and the process may never have been tried, and volatility wasn't calculated. * marks an adsorbed species, (g) a gas and (s) a solid. Formulas show which atoms are joined, and no multiple bonds.", "caveat": "In rev-vdW-DF2's tests of this slab with Cl, CO and an adatom, a finer k-mesh than the energies' moved an energy of adsorption by up to 0.02 eV (1.6%), a wider cell (where the site was the same) by 0.01 eV (1.1%), and more held layers by 0.05 eV (3.6%), where the percentages are of those energies' mean size. The film is taken to be this form of the crystal, though it may grow in another, or be amorphous.", "series": ["Thermal ALD on η₂-CuAl(001) with Al(C2H5)3, in which the metal's precursor changes", "Thermal ALD on η₂-CuAl(001) from Cu(P(CH3)3)Cp, in which the co-reactant changes", "Thermal ALD from Cu(P(CH3)3)Cp and Al(C2H5)3, in which the film or its face changes"], "conditions": "Cu(P(CH3)3)Cp at 10 Pa for 2 s, then Al(C2H5)3 at 100 Pa for 10 s, each followed by 5 s in vacuum. Single Al(C2H5)3 units are in equilibrium with larger molecules, which are taken to land as such units with no barrier.", "method": {"slab": "The slab was cut from the crystal at rev-vdW-DF2's lattice (a = 12.064, b = 4.085, c = 6.914 Å), and is 11.3 Å thick, with its lowest 70% of atoms held and Al and Cu outermost. That cell is monoclinic, with β = 124.9°. In rev-vdW-DF2 it had the lowest surface energy of 43 endings of 6 low-index faces that aren't polar, each in its smallest cell, at chemical potentials midway between those of the film's equilibria with its two neighbouring solids.", "dft": "Plane-wave PAW DFT in our DFT code. Each adsorbed fragment and each step was calculated alone on a slab about 11 to 14 Å wide. Learned potentials proposed poses and paths, and rev-vdW-DF2 gave the structures and the adsorbates' harmonic vibrations. r²SCAN+rVV10, optB88-vdW and RPBE are single points on those. optB88-vdW is close kin to rev-vdW-DF2, so their agreement shows little. RPBE has no dispersion, and can leave a molecule unbound on those structures, which acts as a false barrier to its landing, so its kinetics means little for bulky precursors.", "network": "The steps were listed by rule: the loss of each ligand, the scissions of small fragments, chosen transfers of H and of ligands, and the ways to volatile products. A step outside that list may be faster. A metal complex or silane that any of our cycles doses is taken only in the pose in which it lands, even where a step makes it on the face. Some have a form that is lower by 0.2 to about 2 eV, so such a step can be far too slow. A larger ligand breaks down only by the one or two routes that a rough search with the learned potential PET-MAD found easiest, and takes H in one order. That choice matters: for one Ru precursor, adding other cycles' carbon fragments cut the growth 7 to 600 times, and the precursor's own deposition thousands of times. The co-reactant by itself runs on all this cycle's steps, which depend on the precursor's ligands, so its own deposit, and whether growth counts as self-limited, can differ greatly between cycles on one face.", "rates": "Harmonic transition-state theory, on the adsorbates' own modes less a saddle's lowest, with those under 50 cm⁻¹ raised to that, and ideal gases with their full entropy. There's no tunnelling, and equivalent paths count once. Diffusion and a molecule's landing in its adsorbed state are assumed to have no barrier. An atom joins or leaves a solid, with no barrier, as a bare adatom. On a flat face a lone one usually lies well above the solid, so the last ligand may leave more easily at a real step or island. A metal atom can also do so with one of the face's O, as at a kink, and in a further run with one halogen. Either can give etching, which may or may not be real. Where DFT's layers of a compound film's own elements, or of Al or Zn, gather into islands, atoms also pass straight between those and the solids, which can speed etching as well as growth, though a step's values are a lone adatom's. Other atoms first have to leave theirs.", "simulation": "Our own mean-field rate equations, with 15 sites a nm² and nothing fitted to measurements, ran from the clean face for up to 100 cycles. Residues can go on building up for thousands, so even a growth that isn't marked as still changing may later fall, or stop. By-products never return, one with a metal, Si or B but no C or H leaves no faster than its vapour pressure in that functional allows (where it isn't also a reactant, and the calculated solids and 100 Pa of O2 can make it up; RPBE's is often many powers of ten above the others', and can give false etching), and the face keeps its structure. In a cycle, residues stay on top and block the face, and a solid that their chemical potentials favour is only noted. The precursor was also run by itself, on the steps that all its cycles on this face share, and once more with its metal's carbides, nitrides, oxides and phosphides free to grow and one atomic layer of the film within reach. Any carbon of its own can also become graphite, with no barrier, in a third such run, and in no other. In those three its own O, and its N except on a nitride, are crowded as its other fragments are. No other solid has a surface of its own, so the model can miss the growth of an oxide that ends a real window. The cycles ended sooner only where they repeated exactly, or were very slow to integrate. Any others are marked as still changing if their deposit varied by over 5% plus 0.005 atoms a nm² in the last 30, unless they swing. A swing's mean can depend on the time steps. The metal and each calculated compound of the film's two elements can grow, with no barrier to nucleation or to mixing, though a bare metal atom reaches a compound only through its pure solid, and one atomic layer of the earlier film can react in each cycle, or in the whole of a reactant's run by itself. Many windows rest on that depth. Bare foreign adatoms that are under 1e-20 a site name no solid, unless the face also holds islands of them, or bare carbon chains.", "crowding": "A fragment's binding weakens as in DFT's layers of it, or of one with the same two or more atoms other than H, and steeply beyond the densest, which a small cell can make too sharp for a large ligand. Any other, and NH3, is raised by the layer's spreading pressure times its van der Waals footprint, and if it's volatile by at most its binding. Any attraction in DFT's layers is left out, unless single atoms gather into islands. A gas with a calculated vapour pressure counts as volatile above 1e-4 Pa, a sharp switch that can itself start or stop the growth. Only this cycle's own layers lend their curves, so another cycle on this face may crowd the same fragment differently. A molecule that may lie on top of the layer takes almost no room, so one that evaporates slowly can pile up past a layer. A metal complex's saddle is raised as its reactants are, and any other by the mean of its two sides. There are no hydrogen bonds between unlike species, so NH3 and H2O are hindered too much. In 5678 of our rev-vdW-DF2 calculations of a fragment or a saddle in a layer of another, made after this rule was chosen, the mean rise was 0.52 eV, and 0.80 eV by this rule, whose mean error was 0.50 eV (77% of the rises' mean size). 40% of those layers were of O, CO, Cl or F, and 75% on pure metals. A full layer can jam, since a step's products need their whole size in it, which can give a false lack of growth. Growth can be very sensitive to those sizes: making one residue 7% smaller cut one cycle's a hundredfold, and giving fragments that differ only in H their own sizes, in place of one, moved some onsets by over 200 K, in several functionals alike. The model also assumes that H crowds only H, that bare metal atoms crowd only each other, that a co-reactant's own O, N, halogen, Si, B, Al or Zn species crowd only each other (but for O beside a halide or oxide precursor), and that all the rest crowd each other. In DFT's layers those groups do crowd each other. The assumption stands in for a real layer's defects and for reactions on top of it, so the groups' amounts can add up to more than a real face holds. One further run has a single group. Where a layer was calculated in two cells, and its lone fragment binds more strongly in the wider one than in the narrower, that gain is left out, as is any smaller repulsion."}, "checks_against_measurements": ["This model missed our pass mark against published processes (70% of each outcome right, and temperatures within 50 K, better than guessing their median and 75% in order). So did an earlier version, whose cases guided its changes. It ran at its own doses, on flat faces, and is fitted to no case, but wasn't built blind to any. Growth counted, self-limited or not, at any temperature that the paper tried, unless one foreign solid stayed favoured. The figures are rev-vdW-DF2's. Its new cases are too few for a pass. Of 6 processes that grew the metal, it grew it in 3, but all of those are just old cases with one more dose. In 6 that grew an oxide or a nitride, it grew no metal, but nothing else either. For 7 precursors, its temperatures of decomposition were a mean 219 K from the published ones (42% of the absolute temperature; +162 K with its sign), or 120 K (23%; +40 K) if their carbon can become graphite, against 85 K for guessing their median. Many of the published ones are only upper bounds, and one is disputed. On the old cases, which are no test of the changes, it grew the metal in 19 of the 24 that did (RPBE in 4, and rev-vdW-DF2 in 2 if every adsorbate crowds every other), and wrongly in 3 of the 11 that didn't. It was off by 78 K (16%; +58 K) in 18 lowest reported temperatures of growth, against 47 K for guessing, and by 267 K (50%; +255 K) in 8 of decomposition, or 126 K (24%; +37 K) with graphite, against 86 K. Temperatures outside 50 to 650 °C count as those ends, and without graphite 9 of the 15 precursors didn't decompose below 650 °C. Most of the processes that grew the metal burn the ligands of Ru, Rh or Ir, and none confirms the model's growth from a chloride, or of a silicide or an aluminide.", "The model also missed our pass mark on published processes for Co, Cu, Ni, Pt, W and four nitrides, with no silicide or aluminide among them. They were listed beforehand, but the model was then changed after runs on closely related cycles, and a few weren't calculated. In rev-vdW-DF2 it grew the metal in 13 of 15 that did (7 if every adsorbate crowds every other, and 4 in RPBE), though two of those were only a Cu precursor's own decomposition. The count stayed at 13 until more of nitrogen's steps were added, which made it 14, but that came after these results had been seen, so the gain is no test. It grew the metal in just 2 of 12 more that had been set aside as poorer tests. It grew a conducting nitride in 2 of 10 that did, and only from 450 °C. Of 28 that gave an oxide, another nitride or nothing, it wrongly grew the conductor in 11 (4 with that crowding), and nothing in 14. With O₂ or O₃ as the only co-reactant, all 12 processes of Co, Cu, Ni and W really gave oxides, but it gave the metal in 7. It was off by a mean 122 K (23% of the absolute temperature; +89 K with its sign) in 11 lowest reported temperatures of growth, most of all on the nitrides, against 79 K for guessing their median. In 11 temperatures of decomposition, many only bounds and none on Cu or Ni, it was off by 264 K (51%; +264 K), or 135 K (26%; +84 K) with graphite, against 66 K. Those figures count as 650 °C the 2 that didn't grow below that, and the 7 that didn't decompose (1 with graphite).", "Against the tabulated enthalpies of 26 whole reactions of 12 precursors (halides, carbonyls and RuO₄), for each molecule of precursor, the mean absolute error was 1.57 eV (47% of the mean size) in rev-vdW-DF2, 1.59 (47%) in r²SCAN+rVV10, 1.94 (57%) in optB88-vdW and 1.76 (52%) in RPBE. Every one was too far uphill in every method, so the methods' spread doesn't show this error. VASP repeated three of them in all but RPBE, and was a further 0.05 to 0.36 eV uphill (2% to 13% of the error). In rev-vdW-DF2, 93 differences between them of over 0.3 eV (5.1 on average) were 15% off, and 95% had the right sign. So rev-vdW-DF2 missed our pass mark (0.5 eV and 15%). For 3 that burn two precursors' ligands, the mean absolute error was 5.53 eV (8.9% of the mean size) in rev-vdW-DF2, 4.46 (7.1%) in r²SCAN+rVV10, 5.67 (9.1%) in optB88-vdW and 4.88 (7.8%) in RPBE. So rev-vdW-DF2 missed our pass mark (the same).", "Against 15 barriers of small molecules on Ru, Rh, Ir and NiAl, derived from measurements (three are those of functionals that match molecular beams, one of them RPBE), the mean absolute error was 0.41 eV (46% of the mean size) in rev-vdW-DF2, 0.50 (55%) in r²SCAN+rVV10, 0.35 (39%) in optB88-vdW and 0.16 (18%) in RPBE. On average rev-vdW-DF2 put the 7 from the gas 0.56 eV (77%) too low, the 5 splittings on the surface 0.29 eV (31%) too low and the 3 recombinations 0.28 eV (22%) too high. In rev-vdW-DF2, 29 differences between them of over 0.2 eV (0.87 on average) were 58% off, and 86% had the right sign. So rev-vdW-DF2 missed our pass mark (0.2 eV and 25%, with differences under 50% off and 85% right in sign). RPBE met it. Trends between faces are barely tested. No measured case had a halogen, a precursor or a large ligand, or was on Mo or a silicide.", "Against 9 binding energies of H, O and small molecules on Ru, Rh and Ir, derived from measurements, the mean absolute error was 0.33 eV (29% of the mean size) in rev-vdW-DF2, 0.49 (43%) in r²SCAN+rVV10, 0.33 (29%) in optB88-vdW and 0.29 (25%) in RPBE. In rev-vdW-DF2, all of them were too strong. RPBE's error is mostly that of NH₃ and two alkanes, which it binds too weakly or not at all. In rev-vdW-DF2, 7 differences between them of over 0.2 eV (0.61 on average) were 25% off, and 100% had the right sign. So rev-vdW-DF2 missed our pass mark (0.2 eV and 25%, with differences under 50% off and 85% right in sign). Trends between faces are barely tested. No measured case had a halogen, a precursor or a large ligand, or was on Mo or a compound."], "this_network": {"fragments": 62, "steps": {"with a saddle": 76, "with no saddle on their lowest proposed path": 1, "with an estimated top": 1}, "layers": 13}, "how_steps_are_given": "Each functional's list is the reaction energy and the barrier (electronic, in eV), and log10 of the rate constant per second at 200, 300 and 400 °C. All are for the bare face, and count from reactants that lie apart, so crowding changes them. A rate is the constant times each reactant's coverage, and a landing's is for one site at its dose's pressure. The bonds and the prefactor are rev-vdW-DF2's, and the prefactor goes with the electronic barrier at 300 °C. The lists of fastest steps rank only scissions, chosen transfers and desorption, and not additions or most other reverse steps, which may be faster.", "cycle": {"simulation": "rev-vdW-DF2's at 125 °C", "outcome": "self-limited growth, off the film's composition", "its last cycle's balance for each Cu atom, to two figures, without traces but with side reactions, which an endless supply of gas can make huge": "Cu(P(CH3)3)Cp(g) + 0.72 Al(C2H5)3(g) → Cu(s) + 0.72 Al(C2H5)2Cp(g) + 0.27 CpH(g) + P(CH3)3(g) + 0.71 C2H4(g) + 0.21 H2(g)", "route": "One closed route along that cycle's net flows, for one unit of Cu. Others run beside it, so its net reaction needn't be the balance.", "net": {"reaction": "Cu(P(CH3)3)Cp(g) + 1/2 Al(C2H5)3(g) → Cu(s) + 1/2 Al(C2H5)2Cp(g) + 1/2 CpH(g) + P(CH3)3(g) + 1/2 C2H4(g)", "electronic energy, and free energy at 200, 300 and 400 °C with each gas at 1 bar, in eV": {"rev-vdW-DF2": [-0.07, -0.73, -0.85, -0.97], "r²SCAN+rVV10": [0.0, -0.66, -0.78, -0.9], "optB88-vdW": [-0.1, -0.76, -0.88, -1.0], "RPBE": [-0.02, -0.68, -0.8, -0.92]}, "agreement": "The functionals agree on the sign at 300 °C, where they differ by up to 0.10 eV, or 12% of its mean size.", "by_other_methods": {"about": "Enthalpy at 298 K, partly from measurement. The gases and the solid's free atoms are in each method, in Gaussians, with rev-vdW-DF2's vibrations. The atoms condense by their elements' measured enthalpies of sublimation (CRC Handbook, 2000), and a compound forms from its elements in rev-vdW-DF2. It has no spin–orbit coupling, whose lowering of a heavy atom would put deposition further downhill. No rate or simulation uses it. Against the tabulated enthalpies of 12 reductions of gaseous halides and oxides by H₂, the mean absolute error was 0.46 eV (20% of the mean size) in ωB97M-V, 0.55 (23%) in ωB97M(2) and 0.35 (15%) in CCSD(T). So ωB97M-V missed our pass mark (0.5 eV and 15%). On the 26 reactions by which the slabs' methods were checked, the mean absolute error was 0.72 eV (21% of the mean size) in ωB97M-V, 0.85 (25%) in ωB97M(2) and 0.32 (9.4%) in CCSD(T). On the 3 that burn ligands, the mean absolute error was 1.68 eV (2.7% of the mean size) in ωB97M-V, 1.68 (2.7%) in ωB97M(2) and 0.32 (2.1%) in CCSD(T) (on the 1 that gave a value). No scored case had Rh or Ir.", "enthalpy_at_25_°C_eV": {"CCSD(T)": 0.48, "ωB97M-V": -0.03, "ωB97M(2)": 0.51}}}, "doses": [{"dose": "Cu(P(CH3)3)Cp", "sum": "Cu(P(CH3)3)Cp(g) + 1/2 C2H5* → Cu(s) + 1/2 CpH(g) + P(CH3)3(g) + 1/2 (Cp)* + 1/2 C2H4(g)", "steps": [{"step": "Cu(P(CH3)3)Cp(g) → Cu(P(CH3)3)(Cp)*", "rev-vdW-DF2": [-1.92, 0.0, 3.8, 3.7, 3.7], "r²SCAN+rVV10": [-2.04, 0.0, 3.8, 3.7, 3.7], "optB88-vdW": [-2.07, 0.0, 3.8, 3.7, 3.7], "RPBE": [-0.37, 0.0, 1.8, 1.3, 1.0]}, {"step": "Cu(P(CH3)3)(Cp)* → Cu(Cp)* + P(CH3)3*", "rev-vdW-DF2": [-0.53, 0.11, 11.2, 11.4, 11.6], "r²SCAN+rVV10": [-0.66, 0.15, 10.8, 11.1, 11.3], "optB88-vdW": [-0.48, 0.09, 11.4, 11.6, 11.7], "RPBE": [-0.73, 0.21, 10.2, 10.6, 10.8], "bonds_at_the_saddle": "Cu–P 2.59 Å", "log10_prefactor": 12.4}, {"step": "Cu(Cp)* → Cu* + (Cp)*", "rev-vdW-DF2": [0.07, 0.45, 7.4, 8.2, 8.8], "r²SCAN+rVV10": [0.45, 0.76, 4.2, 5.5, 6.5], "optB88-vdW": [-0.06, 0.34, 8.6, 9.2, 9.6], "RPBE": [0.24, 0.64, 5.5, 6.6, 7.4], "bonds_at_the_saddle": "Cu–C 2.72 Å", "log10_prefactor": 12.2}, {"step": "P(CH3)3* → P(CH3)3(g)", "rev-vdW-DF2": [1.37, 1.37, 2.6, 5.0, 6.5], "r²SCAN+rVV10": [1.52, 1.52, 1.0, 3.6, 5.4], "optB88-vdW": [1.42, 1.42, 2.0, 4.5, 6.1], "RPBE": [0.62, 0.62, 10.6, 11.5, 12.1], "log10_prefactor": 17.0}, {"step": "C2H5* → C2H4* + H*", "times": "1/2", "rev-vdW-DF2": [0.14, 1.32, -0.4, 1.8, 3.3], "r²SCAN+rVV10": [0.28, 1.39, -1.2, 1.1, 2.7], "optB88-vdW": [0.04, 1.36, -0.9, 1.4, 3.0], "RPBE": [0.29, 1.49, -2.2, 0.2, 2.0], "bonds_at_the_saddle": "C–H 1.64 Å", "log10_prefactor": 13.3}, {"step": "(Cp)* + H* → CpH*", "times": "1/2", "rev-vdW-DF2": [-0.22, 0.65, 5.3, 6.4, 7.2], "r²SCAN+rVV10": [-0.29, 0.68, 5.0, 6.2, 7.0], "optB88-vdW": [-0.17, 0.67, 5.2, 6.3, 7.2], "RPBE": [-0.17, 0.65, 5.4, 6.5, 7.3], "bonds_at_the_saddle": "C–H 1.70 Å", "log10_prefactor": 12.2}, {"step": "CpH* → CpH(g)", "times": "1/2", "rev-vdW-DF2": [1.64, 1.64, 1.1, 4.0, 6.1], "r²SCAN+rVV10": [1.73, 1.73, 0.2, 3.3, 5.4], "optB88-vdW": [1.73, 1.73, 0.2, 3.3, 5.4], "RPBE": [0.63, 0.63, 11.9, 13.0, 13.1], "log10_prefactor": 18.5}, {"step": "C2H4* → C2H4(g)", "times": "1/2", "rev-vdW-DF2": [1.38, 1.38, 2.6, 5.0, 6.7], "r²SCAN+rVV10": [1.38, 1.38, 2.6, 5.1, 6.8], "optB88-vdW": [1.48, 1.48, 1.5, 4.2, 6.0], "RPBE": [0.81, 0.81, 8.6, 10.0, 11.0], "log10_prefactor": 17.2}, {"step": "Cu* → Cu(s)", "reaction_energy_eV": {"rev-vdW-DF2": -0.56, "r²SCAN+rVV10": -0.84, "optB88-vdW": -0.5, "RPBE": -0.47}}]}, {"dose": "Al(C2H5)3", "sum": "1/2 Al(C2H5)3(g) + 1/2 (Cp)* → 1/2 Al(C2H5)2Cp(g) + 1/2 C2H5*", "steps": [{"step": "Al(C2H5)3(g) → Al(C2H5)3*", "times": "1/2", "rev-vdW-DF2": [-1.5, 0.0, 4.9, 4.8, 4.8], "r²SCAN+rVV10": [-1.74, 0.0, 4.9, 4.8, 4.8], "optB88-vdW": [-1.55, 0.0, 4.9, 4.8, 4.8], "RPBE": [-0.22, 0.0, 1.0, 0.8, 0.6]}, {"step": "Al(C2H5)3* → Al(C2H5)2* + C2H5*", "times": "1/2", "rev-vdW-DF2": [-0.4, 0.02, 11.9, 11.9, 12.0], "r²SCAN+rVV10": [-0.27, 0.05, 11.6, 11.7, 11.8], "optB88-vdW": [-0.42, 0.02, 11.9, 12.0, 12.0], "RPBE": [-0.47, 0.0, 12.3, 12.3, 12.3], "bonds_at_the_saddle": "Al–C 2.71 Å", "log10_prefactor": 12.2}, {"step": "Al(C2H5)2* + (Cp)* → Al(C2H5)2(Cp)*", "times": "1/2", "rev-vdW-DF2": [0.36, 0.62, 5.5, 6.6, 7.3], "r²SCAN+rVV10": [0.37, 0.58, 5.9, 6.9, 7.6], "optB88-vdW": [0.3, 0.65, 5.2, 6.3, 7.1], "RPBE": [0.65, 0.89, 2.6, 4.2, 5.3], "bonds_at_the_saddle": "Al–C 2.62 Å", "log10_prefactor": 12.0}, {"step": "Al(C2H5)2(Cp)* → Al(C2H5)2Cp(g)", "times": "1/2", "rev-vdW-DF2": [1.62, 1.62, 3.0, 6.0, 8.1], "r²SCAN+rVV10": [1.68, 1.68, 2.4, 5.5, 7.7], "optB88-vdW": [1.75, 1.75, 1.6, 4.9, 7.1], "RPBE": [-0.14, 0.0, 13.0, 13.1, 13.1], "log10_prefactor": 20.3}]}]}, "competing_reactions": {"fastest_steps_of_each_reactant_and_ligand": {"Cu(P(CH3)3)(Cp)*": [{"step": "Cu(P(CH3)3)(Cp)* → Cu(P(CH3)3)* + (Cp)*", "note": "Its lowest proposed path had no saddle. Any further barrier is the height of a pose on that path over the lowest one.", "rev-vdW-DF2": [-0.8, 0.0, 13.0, 13.1, 13.1], "r²SCAN+rVV10": [-0.7, 0.0, 13.0, 13.1, 13.1], "optB88-vdW": [-0.82, 0.0, 13.0, 13.1, 13.1], "RPBE": [-0.92, 0.0, 13.0, 13.1, 13.1], "log10_prefactor": 13.1}, {"step": "Cu(P(CH3)3)(Cp)* → Cu(Cp)* + P(CH3)3*", "values": "as above"}, {"step": "Cu(P(CH3)3)(Cp)* + H* → Cu(P(CH3)3)* + CpH*", "note": "Its top is the highest of several saddles.", "rev-vdW-DF2": [-1.02, 0.64, 6.3, 7.4, 8.1], "r²SCAN+rVV10": [-0.99, 0.71, 5.5, 6.7, 7.6], "optB88-vdW": [-0.99, 0.63, 6.4, 7.4, 8.2], "RPBE": [-1.08, 0.6, 6.7, 7.7, 8.4], "bonds_at_the_saddle": "Cu–C 2.48 Å, C–H 1.68 Å", "log10_prefactor": 13.0}, {"step": "Cu(P(CH3)3)(Cp)* → Cu(P(CH3)3)Cp(g)", "rev-vdW-DF2": [1.92, 1.92, -1.5, 1.9, 4.2], "r²SCAN+rVV10": [2.04, 2.04, -2.8, 0.8, 3.4], "optB88-vdW": [2.07, 2.07, -3.1, 0.6, 3.1], "RPBE": [0.37, 0.37, 13.0, 13.1, 13.1], "log10_prefactor": 18.8}], "Al(C2H5)3*": [{"step": "Al(C2H5)3* → Al(C2H5)2* + C2H5*", "values": "as above"}, {"step": "Al(C2H5)3* → Al(C2H5)3(g)", "rev-vdW-DF2": [1.5, 1.5, 3.3, 5.9, 7.7], "r²SCAN+rVV10": [1.74, 1.74, 0.7, 3.8, 5.9], "optB88-vdW": [1.55, 1.55, 2.7, 5.4, 7.3], "RPBE": [0.22, 0.22, 13.0, 13.1, 13.1], "log10_prefactor": 19.1}], "P(CH3)3*": [{"step": "P(CH3)3* → P(CH3)3(g)", "values": "as above"}, {"step": "P(CH3)3* → P(CH3)2* + CH3*", "rev-vdW-DF2": [-0.59, 1.73, -4.1, -1.0, 1.2], "r²SCAN+rVV10": [-0.48, 1.98, -6.8, -3.2, -0.7], "optB88-vdW": [-0.68, 1.69, -3.8, -0.7, 1.4], "RPBE": [-0.58, 1.86, -5.6, -2.2, 0.2], "bonds_at_the_saddle": "C–P 2.41 Å", "log10_prefactor": 14.2}], "(Cp)*": [{"step": "(Cp)* → cyclo[CCHCHCHCH]* + H*", "rev-vdW-DF2": [0.1, 1.41, -0.6, 1.7, 3.4], "r²SCAN+rVV10": [0.19, 1.52, -1.7, 0.8, 2.6], "optB88-vdW": [0.0, 1.41, -0.5, 1.8, 3.4], "RPBE": [0.16, 1.37, -0.2, 2.1, 3.7], "bonds_at_the_saddle": "C–H 1.66 Å", "log10_prefactor": 14.1}], "C2H5*": [{"step": "C2H5* → C2H4* + H*", "values": "as above"}, {"step": "C2H5* → CH3CH* + H*", "rev-vdW-DF2": [0.54, 1.71, -4.1, -1.2, 0.8], "r²SCAN+rVV10": [0.73, 1.84, -5.5, -2.4, -0.1], "optB88-vdW": [0.44, 1.75, -4.5, -1.5, 0.6], "RPBE": [0.64, 1.8, -5.0, -1.9, 0.2], "bonds_at_the_saddle": "C–H 1.65 Å", "log10_prefactor": 13.8}, {"step": "C2H5* → CH2* + CH3*", "rev-vdW-DF2": [0.05, 2.33, -11.1, -6.8, -3.9], "r²SCAN+rVV10": [0.14, 2.35, -11.4, -7.1, -4.1], "optB88-vdW": [-0.07, 2.36, -11.5, -7.2, -4.1], "RPBE": [0.08, 2.41, -12.0, -7.6, -4.5], "bonds_at_the_saddle": "C–C 2.25 Å", "log10_prefactor": 13.6}]}, "the_precursor_alone": {"about": "One dose and purge of the precursor on the clean face at 400 °C, in rev-vdW-DF2's simulation.", "gases_given_off_less_taken_up_per_nm2": {"Cu(P(CH3)3)Cp(g)": -15, "P(CH3)3(g)": 15, "AlCp(g)": 7.5, "CpH(g)": 4.0, "H2(g)": 1.3}, "left_on_each_nm2": {"Cu*": 8.2, "cyclo[CCCHCHCH]*": 3.3}, "one_of_its_routes": "Cu(P(CH3)3)Cp(g) → Cu(s) + 2/3 CpH(g) + P(CH3)3(g) + 1/3 cyclo[CCCHCHCH]*", "steps": [{"step": "Cu(P(CH3)3)Cp(g) → Cu(P(CH3)3)(Cp)*", "values": "as above"}, {"step": "Cu(P(CH3)3)(Cp)* → Cu(P(CH3)3)* + (Cp)*", "values": "as above"}, {"step": "Cu(P(CH3)3)* → Cu* + P(CH3)3*", "rev-vdW-DF2": [0.34, 0.83, 3.8, 5.4, 6.4], "r²SCAN+rVV10": [0.5, 0.99, 2.1, 4.0, 5.2], "optB88-vdW": [0.28, 0.77, 4.4, 5.8, 6.8], "RPBE": [0.43, 0.99, 2.1, 3.9, 5.2], "bonds_at_the_saddle": "Cu–P 3.75 Å", "log10_prefactor": 12.6}, {"step": "(Cp)* → cyclo[CCHCHCHCH]* + H*", "times": "1/3", "values": "as above"}, {"step": "cyclo[CCHCHCHCH]* → cyclo[CCCHCHCH]* + H*", "times": "1/3", "rev-vdW-DF2": [0.37, 1.75, -4.1, -1.1, 1.0], "r²SCAN+rVV10": [0.35, 1.67, -3.3, -0.4, 1.6], "optB88-vdW": [0.34, 1.86, -5.4, -2.1, 0.1], "RPBE": [0.5, 1.91, -5.8, -2.5, -0.2], "bonds_at_the_saddle": "C–H 1.76 Å", "log10_prefactor": 14.3}, {"step": "(Cp)* + H* → CpH*", "times": "2/3", "values": "as above"}, {"step": "CpH* → CpH(g)", "times": "2/3", "values": "as above"}, {"step": "P(CH3)3* → P(CH3)3(g)", "values": "as above"}, {"step": "Cu* → Cu(s)", "values": "as above"}]}, "by_thermodynamics": {"about": "Each reactant's most favourable overall reaction by itself or with the film, whatever its rate, among the calculated solids and this network's gases, by rev-vdW-DF2's free energy at 300 °C.", "Cu(P(CH3)3)Cp": {"reaction": "67/5 CuAl(s) + Cu(P(CH3)3)Cp(g) → 8/5 Cu9Al4(s) + 3/2 Al4C3(s) + AlP(s) + 7/2 CH4(g)", "electronic energy, and free energy at 200, 300 and 400 °C with each gas at 1 bar, in eV": {"rev-vdW-DF2": [-5.16, -6.55, -6.78, -7.01], "r²SCAN+rVV10": [-5.78, -7.17, -7.4, -7.63], "optB88-vdW": [-5.94, -7.33, -7.56, -7.79], "RPBE": [-3.46, -4.85, -5.08, -5.31]}, "agreement": "The functionals agree on the sign at 300 °C, where they differ by up to 2.48 eV, or 37% of its mean size."}, "Al(C2H5)3": {"reaction": "18/5 CuAl(s) + Al(C2H5)3(g) → 2/5 Cu9Al4(s) + 3/4 Al4C3(s) + 15/4 CH4(g)", "electronic energy, and free energy at 200, 300 and 400 °C with each gas at 1 bar, in eV": {"rev-vdW-DF2": [-2.62, -4.14, -4.41, -4.67], "r²SCAN+rVV10": [-2.96, -4.48, -4.74, -5.01], "optB88-vdW": [-2.78, -4.3, -4.57, -4.83], "RPBE": [-2.06, -3.58, -3.85, -4.11]}, "agreement": "The functionals agree on the sign at 300 °C, where they differ by up to 0.89 eV, or 20% of its mean size."}}, "decomposition_in_the_gas": {"method": "Single points in Gaussian bases in our DFT code, on PBE0-D3(BJ) structures, for the single steps that a search with the learned potential OrbMol-v2 found likeliest. Saddles have transition-state theory's rates, and bonds that break without one a ceiling, from rejoining at every collision. The rates are for 10 Pa of the vapour in 100 Pa of N2, and are forward ones alone, so less is lost where the products rejoin. Surfaces, chains and routes of several steps aren't counted, and can be far faster. Against 5 measured rates of silanes' and aluminium alkyls' eliminations at high pressure, the rates were off by a mean factor of 18.1 in ωB97M-V, 19.8 in PBE0-D3(BJ) and 86.0 in r²SCAN-D4. As free-energy barriers, in ωB97M-V, 8 differences between them of over 0.2 eV (0.68 on average) were 29% off, and 100% had the right sign. So ωB97M-V missed our pass mark (tenfold, with differences under 50% off and 85% right in sign). No transition metal's rate was checked, nor the slowing at low pressure. These rates aren't in the simulation.", "Cu(P(CH3)3)Cp": {"fastest_at_400_°C": "Cu(P(CH3)3)Cp → CuCp + P(CH3)3", "doubts": ["Some of these results are doubtful; see the notes after them."], "log10 of a ceiling on the calculated channels' forward rate per second at 200, 300 and 400 °C": {"ωB97M-V": [-5.2, -1.2, 1.6], "PBE0-D3(BJ)": [-7.0, -2.7, 0.3], "r²SCAN-D4": [-10.7, -5.7, -2.3], "ωB97M(2)": [-9.4, -4.7, -1.4], "CCSD(T)": [-8.1, -3.6, -0.4]}, "notes_on_the_results": {"doubts": ["ωB97M-V's energy of Cu(P(CH3)3)Cp → CuCp + P(CH3)3 is 26 kJ/mol below CCSD(T)'s 240 (both electronic), so the main value is unsure."]}}, "Al(C2H5)3": {"fastest_at_400_°C": "Al(C2H5)3 → AlH(C2H5)2 + C2H4", "log10 of the calculated channels' forward rate per second at 200, 300 and 400 °C": {"ωB97M-V": [-1.5, 1.0, 2.8], "PBE0-D3(BJ)": [-0.8, 1.6, 3.3], "r²SCAN-D4": [0.5, 2.6, 4.2], "ωB97M(2)": [-2.0, 0.6, 2.4], "CCSD(T)": [-1.8, 0.8, 2.6]}}}}, "simulated_growth": {"about": "Simulated every 25 °C. Growth is the metal's atoms a nm² in the last cycle, and counts from 0.15. It's unlimited, as in chemical vapour deposition, if it's over 30 or if a dose of the precursor by itself still deposits over a quarter as much after 200 to 1,900 s of it, on the shared steps, which lack any traps or routes that this cycle's add. That deposit may then still be changing, by tenfold or more. What one reactant deposits otherwise is named at about that share, and etching is a net loss of the metal. Such rates assume an endless supply of gas. Self-limited growth needn't be saturated, since the cycle may clear the residues that stop a reactant by itself. A window is where growth is self-limited, the metal's share of the deposit is within 9 at.% of the film's, the precursor doesn't go on depositing with its residues, and no foreign solid is named. One is named only if it's favoured at the end of every dose (in unlimited growth, of the precursor's), among the elements and the incomplete set of compounds, nearly all binary, that were calculated. The face also has to hold over one atom a nm² of each of its foreign elements, even if only in whole ligands, so a solid may be favoured within a window too. Of several, the one that gains most for each of its atoms is named, though another may be more stable. Where the cycles swing, and no solid passes that test in all of them, one that passes it in over half of them is named. All four functionals put every checked deposition from a halide, a carbonyl or RuO4 too far uphill, by about half of its enthalpy's mean size, so a lack of growth, or etching, may be false even where they agree.", "doubt": "As the precursor lands, a ligand already lets go of much of its hold on the metal, so its binding includes that, and its first barriers aren't those of the whole molecule. Whether a search finds such a form is partly chance, and can make similar precursors' binding differ by over 2 eV. The precursor's carbon has no sink in the model's main runs, so any that stays shuts the face, and limits the growth by assumption. A lack of deposition by the precursor alone, or a window's upper end, is therefore no sign that it's stable. In the other limit, if its carbon can also become graphite with no barrier, which may be too easy, the precursor alone first goes on depositing at 475 °C in rev-vdW-DF2. Only bare C atoms and chains become graphite, so any other fragments can jam the face, and delay that by over 100 K. At 300 to 400 °C in optB88-vdW the cycles don't settle, but swing, and their mean is given. Such swings need the model's uniform layer, and may not be real. In rev-vdW-DF2 at 325 to 400 °C a dose converts or removes nearly all of the main solid in the one layer within reach, so with a deeper reach it might go on.", "rev-vdW-DF2": {"outcomes": {"50 to 100 °C": "no growth of CuAl", "125 °C": "self-limited growth, off the film's composition", "150 °C": "growth, off the film's composition, with solid C favoured; the co-reactant by itself, from the clean face, goes on depositing its own metal", "175 to 225 °C": "no growth of CuAl, with solid C favoured; the co-reactant by itself, from the clean face, goes on depositing its own metal", "250 to 300 °C": "growth, off the film's composition, with solid C favoured; the co-reactant by itself, from the clean face, goes on depositing its own metal", "325 °C": "growth, with solid C favoured; a dose converts or removes nearly all of the main solid within reach, so the amounts may depend on that assumed depth; the co-reactant by itself, from the clean face, goes on depositing its own metal", "350 °C": "growth, off the film's composition, with solid C favoured; a dose converts or removes nearly all of the main solid within reach, so the amounts may depend on that assumed depth; the co-reactant by itself, from the clean face, goes on depositing its own metal", "375 to 450 °C": "unlimited growth, off the film's composition, with solid C favoured; a dose converts or removes nearly all of the main solid within reach, so the amounts may depend on that assumed depth; the co-reactant by itself, from the clean face, goes on depositing its own metal", "475 to 650 °C": "the cycles deposit an excess of the co-reactant's metal, off the film's composition, with solid C favoured; a dose converts or removes nearly all of the main solid within reach, so the amounts may depend on that assumed depth; the co-reactant by itself, from the clean face, goes on depositing its own metal"}, "°C": [100, 150, 200, 250, 300, 350, 400], "Cu in a cycle": [0.053, 0.17, 0.03, 0.22, 2.0, 15, 31], "Al in a cycle": [0, 0, 0, 0.0096, 0.7, 26, 19000], "Cu from the precursor alone, with no sink for its carbon": [0, 0.0064, 0, 0.013, 0, 0, 0], "Cu from the precursor alone, if its residues can form solids, and its carbon graphite, with no barrier": [0, 0.0064, 0, 0.013, 0, 0, 0.012], "atoms from Al(C2H5)3 alone, in one dose after a long exposure of the clean face": [0, 0.3, 6.9, 86, 800, 5200, 26000], "still_changing_in_the_last_cycle": "150 °C", "earlier_cycles_that_did_grow_where_the_last_doesn't,_if_ten_or_more": {"175 °C": 12}, "C left in broken ligands by its first dose": [0.0089, 0.82, 11, 16, 16, 16, 16], "at_100_°C_where_the_cycles_give_no_growth": {"left_on_each_nm2": {"Cu*": 8.1, "C2H5*": 5.6, "Al(C2H5)3*": 0.12}, "most_limiting_step": "C2H5* → C2H4* + H*, in the dose and purge of Al(C2H5)3. Its barrier on the bare face is 1.32 eV. Made ten times faster both ways, it raises the growth a few cycles later from 0.053 to 0.5, the most of 11 tried that pile up no residue. Over the last 20 of 200 more cycles the mean growth is 0.5 with that haste, and 0.053 without."}}, "r²SCAN+rVV10": {"outcomes": {"50 to 125 °C": "no growth of CuAl", "150 °C": "self-limited growth, off the film's composition", "175 °C": "growth, off the film's composition, with solid C favoured; the co-reactant by itself, from the clean face, goes on depositing its own metal", "200 to 275 °C": "no growth of CuAl, with solid C favoured; the co-reactant by itself, from the clean face, goes on depositing its own metal", "300 °C": "growth, off the film's composition, with solid C favoured; the co-reactant by itself, from the clean face, goes on depositing its own metal", "325 °C": "growth, with solid C favoured; a dose converts or removes nearly all of the main solid within reach, so the amounts may depend on that assumed depth; the co-reactant by itself, from the clean face, goes on depositing its own metal", "350 to 525 °C": "the cycles deposit an excess of the co-reactant's metal, off the film's composition, with solid C favoured; a dose converts or removes nearly all of the main solid within reach, so the amounts may depend on that assumed depth; the co-reactant by itself, from the clean face, goes on depositing its own metal", "550 to 650 °C": "the cycles deposit an excess of the co-reactant's metal, off the film's composition, with solid Al4C3 favoured; a dose converts or removes nearly all of the main solid within reach, so the amounts may depend on that assumed depth; the co-reactant by itself, from the clean face, goes on depositing its own metal"}, "°C": [100, 150, 200, 250, 300, 350, 400], "Cu in a cycle": [0.012, 0.59, 0.027, 0.026, 0.53, 26, 25], "Al in a cycle": [0, 0, 0, 0.015, 0.19, 540, 6900], "Cu from the precursor alone, with no sink for its carbon": [0, 0.015, 0.019, 0, 0, 0, 0], "Cu from the precursor alone, if its residues can form solids, and its carbon graphite, with no barrier": [0, 0.015, 0.019, 0, 0, 0, 0.022], "atoms from Al(C2H5)3 alone, in one dose after a long exposure of the clean face": [0, 0.042, 1.4, 19, 190, 1400, 7600], "still_changing_in_the_last_cycle": "175 to 200 °C", "earlier_cycles_that_did_grow_where_the_last_doesn't,_if_ten_or_more": {"100 °C": 42, "125 °C": 13, "200 °C": 40, "225 °C": 21, "250 °C": 11}, "C left in broken ligands by its first dose": [0, 0.045, 1.9, 12, 16, 16, 16], "at_125_°C_where_the_cycles_give_no_growth": {"left_on_each_nm2": {"C2H5*": 5.6, "Cu*": 1.7, "Al(C2H5)3*": 0.84}, "most_limiting_step": "C2H5* → C2H4* + H*, in the dose and purge of Al(C2H5)3. Its barrier on the bare face is 1.39 eV. Made ten times faster both ways, it raises the growth a few cycles later from 0.11 to 0.72, the most of 9 tried that pile up no residue. Over the last 20 of 200 more cycles the mean growth is 0.72 with that haste, and 0.11 without."}}, "optB88-vdW": {"outcomes": {"50 to 125 °C": "no growth of CuAl", "150 °C": "self-limited growth, off the film's composition, with solid C favoured", "175 to 250 °C": "no growth of CuAl, with solid C favoured; the co-reactant by itself, from the clean face, goes on depositing its own metal", "275 to 325 °C": "growth, off the film's composition, with solid C favoured; the co-reactant by itself, from the clean face, goes on depositing its own metal", "350 to 375 °C": "growth, off the film's composition, with solid C favoured; a dose converts or removes nearly all of the main solid within reach, so the amounts may depend on that assumed depth; the co-reactant by itself, from the clean face, goes on depositing its own metal", "400 °C": "growth, with solid C favoured; a dose converts or removes nearly all of the main solid within reach, so the amounts may depend on that assumed depth; the co-reactant by itself, from the clean face, goes on depositing its own metal", "425 °C": "the cycles deposit an excess of the co-reactant's metal, off the film's composition, with solid C favoured; a dose converts or removes nearly all of the main solid within reach, so the amounts may depend on that assumed depth; the co-reactant by itself, from the clean face, goes on depositing its own metal", "450 to 550 °C": "unlimited growth, off the film's composition, with solid C favoured; a dose converts or removes nearly all of the main solid within reach, so the amounts may depend on that assumed depth; the co-reactant by itself, from the clean face, goes on depositing its own metal", "575 to 650 °C": "the cycles deposit an excess of the co-reactant's metal, off the film's composition, with solid C favoured; a dose converts or removes nearly all of the main solid within reach, so the amounts may depend on that assumed depth; the co-reactant by itself, from the clean face, goes on depositing its own metal"}, "°C": [100, 150, 200, 250, 300, 350, 400], "Cu in a cycle": [0.012, 0.24, 0.019, 0.15, 0.65, 2.5, 5.5], "Al in a cycle": [0, 0, 0, 0, 0.037, 0.86, 4.8], "Cu from the precursor alone, with no sink for its carbon": [0, 0, 0, 0, 0.0051, 0.0067, 0], "Cu from the precursor alone, if its residues can form solids, and its carbon graphite, with no barrier": [0, 0, 0, 0, 0.0052, 0.0099, 0], "atoms from Al(C2H5)3 alone, in one dose after a long exposure of the clean face": [0, 0.095, 2.9, 35, 340, 2400, 13000], "still_changing_in_the_last_cycle": "150 °C", "earlier_cycles_that_did_grow_where_the_last_doesn't,_if_ten_or_more": {"175 °C": 13, "250 °C": 44}, "where_the_layer_swings_from_cycle_to_cycle_so_that_the_last_ones'_mean_is_given": "300 to 425 °C", "C left in broken ligands by its first dose": [0.01, 0.92, 12, 16, 16, 16, 16], "at_125_°C_where_the_cycles_give_no_growth": {"left_on_each_nm2": {"Cu*": 8.1, "C2H5*": 5.3, "cyclo[CCHCHCHCH]*": 0.12}, "most_limiting_step": "C2H5* → C2H4* + H*, in the dose and purge of Al(C2H5)3. Its barrier on the bare face is 1.36 eV. Made ten times faster both ways, it raises the growth a few cycles later from 0.14 to 0.96, the most of 10 tried that pile up no residue. Over the last 20 of 200 more cycles the mean growth is 0.73 with that haste, and 0.13 without."}}, "RPBE": {"outcomes": {"50 to 175 °C": "no growth of CuAl", "200 °C": "no growth of CuAl, with solid C favoured", "225 to 250 °C": "growth, off the film's composition, with solid C favoured; the co-reactant by itself, from the clean face, goes on depositing its own metal", "275 to 300 °C": "growth, off the film's composition, with solid C favoured; a dose converts or removes nearly all of the main solid within reach, so the amounts may depend on that assumed depth; the co-reactant by itself, from the clean face, goes on depositing its own metal", "325 to 350 °C": "growth, with solid C favoured; a dose converts or removes nearly all of the main solid within reach, so the amounts may depend on that assumed depth; the co-reactant by itself, from the clean face, goes on depositing its own metal", "375 °C": "growth, off the film's composition, with solid C favoured; a dose converts or removes nearly all of the main solid within reach, so the amounts may depend on that assumed depth; the co-reactant by itself, from the clean face, goes on depositing its own metal", "400 °C": "the cycles deposit an excess of the co-reactant's metal, off the film's composition, with solid C favoured; a dose converts or removes nearly all of the main solid within reach, so the amounts may depend on that assumed depth; the co-reactant by itself, from the clean face, goes on depositing its own metal", "425 to 475 °C": "the cycles deposit an excess of the co-reactant's metal, off the film's composition; a dose converts or removes nearly all of the main solid within reach, so the amounts may depend on that assumed depth; the co-reactant by itself, from the clean face, goes on depositing its own metal", "500 to 650 °C": "growth, off the film's composition; a dose converts or removes nearly all of the main solid within reach, so the amounts may depend on that assumed depth; the co-reactant by itself, from the clean face, goes on depositing its own metal"}, "°C": [100, 150, 200, 250, 300, 350, 400], "Cu in a cycle": [0, 0.017, 0.072, 1.4, 4.9, 10, 17], "Al in a cycle": [0, -0.0096, 0, 0.54, 2.8, 14, 56], "Cu from the precursor alone, with no sink for its carbon": [0.005, 0.0086, 0, 0, 0.019, 0, 0], "Cu from the precursor alone, if its residues can form solids, and its carbon graphite, with no barrier": [0.005, 0.0086, 0, 0, 0.019, 0, 0], "atoms from Al(C2H5)3 alone, in one dose after a long exposure of the clean face": [0, 0, 0.043, 0.72, 5.8, 44, 76], "still_changing_in_the_last_cycle": "50 to 75 and 175 to 200 °C", "earlier_cycles_that_did_grow_where_the_last_doesn't,_if_ten_or_more": {"200 °C": 37}, "C left in broken ligands by its first dose": [0, 0.6, 4.8, 7.0, 7.0, 6.0, 5.7], "at_200_°C_where_the_cycles_give_no_growth": {"left_on_each_nm2": {"Cu*": 8.2, "cyclo[CCHCHCHCH]*": 1.8, "C2H5*": 0.8}, "most_limiting_step": "C2H5* → C2H4* + H*, in the dose and purge of Al(C2H5)3. Its barrier on the bare face is 1.49 eV. Made ten times faster both ways, it raises the growth a few cycles later from 0.07 to 0.27, the most of 14 tried that pile up no residue. Over the last 20 of 200 more cycles the mean growth is 0.13 with that haste, and 0.06 without."}}, "rev-vdW-DF2, if every adsorbate crowds every other": {"50 to 125 °C": "no growth of CuAl", "150 to 175 °C": "no growth of CuAl, with solid C favoured", "200 to 300 °C": "growth, off the film's composition, with solid C favoured; the co-reactant by itself, from the clean face, goes on depositing its own metal", "325 °C": "growth, off the film's composition, with solid C favoured; a dose converts or removes nearly all of the main solid within reach, so the amounts may depend on that assumed depth; the co-reactant by itself, from the clean face, goes on depositing its own metal", "350 to 375 °C": "the cycles deposit an excess of the co-reactant's metal, off the film's composition, with solid C favoured; a dose converts or removes nearly all of the main solid within reach, so the amounts may depend on that assumed depth; the co-reactant by itself, from the clean face, goes on depositing its own metal", "400 to 475 °C": "unlimited growth, off the film's composition, with solid C favoured; a dose converts or removes nearly all of the main solid within reach, so the amounts may depend on that assumed depth; the co-reactant by itself, from the clean face, goes on depositing its own metal", "500 to 575 °C": "no growth of CuAl, with solid C favoured; the co-reactant by itself, from the clean face, goes on depositing its own metal", "600 to 650 °C": "the cycles deposit an excess of the co-reactant's metal, off the film's composition, with solid C favoured; a dose converts or removes nearly all of the main solid within reach, so the amounts may depend on that assumed depth; the co-reactant by itself, from the clean face, goes on depositing its own metal"}}, "one_simulated_cycle": {"about": "Cycle 100 of rev-vdW-DF2's simulation at 125 °C, on each nm². Only the largest amounts are given.", "doses": [{"dose": "Cu(P(CH3)3)Cp", "gases_given_off_less_taken_up": {"P(CH3)3(g)": 0.4, "Cu(P(CH3)3)Cp(g)": -0.4, "CpH(g)": 0.11, "C2H4(g)": 0.099}, "left_after_its_purge": {"Cu*": 8.1, "C2H5*": 4.5, "(Cp)*": 0.29, "cyclo[CCHCHCHCH]*": 0.27}, "change_in_solids": {"Cu(s)": 0.4}}, {"dose": "Al(C2H5)3", "gases_given_off_less_taken_up": {"Al(C2H5)2Cp(g)": 0.29, "Al(C2H5)3(g)": -0.29, "C2H4(g)": 0.19, "H2(g)": 0.085, "C2H6(g)": 0.0068}, "left_after_its_purge": {"Cu*": 8.1, "C2H5*": 4.6, "cyclo[CCHCHCHCH]*": 0.27}, "change_in_solids": {}}]}, "simulated_window_up_to_400_°C": {"rev-vdW-DF2": "none", "r²SCAN+rVV10": "none", "optB88-vdW": "none", "RPBE": "none", "agreement": "No functional has one.", "rev-vdW-DF2, if every adsorbate crowds every other": "none", "self-limited growth, without the window's other conditions": {"rev-vdW-DF2": "125 °C", "r²SCAN+rVV10": "150 °C", "optB88-vdW": "150 °C", "RPBE": "none"}}}